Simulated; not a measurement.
{"series": "recombinative desorption, as the strain changes (reaction: H* + H* → H₂(g); crystal: Si₀.₅Ge₀.₅; face: (001)-2×1; cover of the other sites: H; at neighbouring atoms of two dimers in one row (Si–H and Si–H))", "what_changes": "the strain", "about": "These values are gathered from the members' own records, and the series may have further members that aren't given here. A pair of members is compared in the methods that have both. The methods disagree on it if two put it in opposite orders, each by more than any stated margin, and it's otherwise too close to tell if one is within that margin. Signs are counted likewise. A percentage is null where the mean size is within the margin. Agreement between methods doesn't show that they're right.", "quantities": [{"quantity": "the barrier from the lowest earlier minimum on the surface to the saddle, in eV", "methods_and_checks": ["Plane-wave PAW DFT on slabs in the DFT code, with no zero-point terms. A learned potential proposed the structures, r²SCAN+rVV10 converged them, and any other method is a single point on those. This sort of step missed our check against measurements. Against 6 measured barriers to the desorption of H₂ from Si, Ge and diamond, and of HCl and HBr from Ge, with zero-point terms added and the lowest of our mechanisms for each, r²SCAN+rVV10 was off by 0.33 eV on average (15% of their mean size), and too high in 4. On the same structures the error was 0.34 eV (15%) in HSE06-D3(BJ), 0.43 eV (19%) in rev-vdW-DF2, 0.49 eV (21%) in RPBE. Of 8 differences over 0.3 eV between those cases, r²SCAN+rVV10 had the right sign in 8, and was off by 0.63 eV (39%) on average. Most of the references rest on desorption peaks with an assumed prefactor, and are uncertain by about 15%. The largest misses, on diamond, are each for one mechanism. RPBE has no dispersion term, so can put a state that dispersion binds, as it does a large adsorbed molecule, far too high. The methods' agreement is therefore also counted without it."], "members": [{"member": "that of growth on Si", "r²SCAN+rVV10": 2.37, "HSE06-D3(BJ)": 2.35, "rev-vdW-DF2": 2.13, "RPBE": 2.17}, {"member": "none", "r²SCAN+rVV10": 2.36, "HSE06-D3(BJ)": 2.34, "rev-vdW-DF2": 2.1, "RPBE": 2.15, "ωB97M-V": 2.86}], "agreement": {"margin": 0.03, "all methods but RPBE": {"on_each_member's_sign": {"agree": 2, "disagree": 0}, "on_each_pair's_order": {"agree": 0, "disagree": 0, "too_close_to_tell": 1}}, "all methods": {"on_each_member's_sign": {"agree": 2, "disagree": 0}, "on_each_pair's_order": {"agree": 0, "disagree": 0, "too_close_to_tell": 1}}, "HSE06-D3(BJ) against r²SCAN+rVV10": {"on_each_member's_sign": {"agree": 2, "disagree": 0}, "on_each_pair's_order": {"agree": 0, "disagree": 0, "too_close_to_tell": 1}, "mean_difference": -0.02, "mean_absolute_difference_as_percent_of_the_mean_size": 0.8, "mean_absolute_difference_in_changes_between_members_as_percent_of_their_mean_size": null}, "rev-vdW-DF2 against r²SCAN+rVV10": {"on_each_member's_sign": {"agree": 2, "disagree": 0}, "on_each_pair's_order": {"agree": 0, "disagree": 0, "too_close_to_tell": 1}, "mean_difference": -0.25, "mean_absolute_difference_as_percent_of_the_mean_size": 10.6, "mean_absolute_difference_in_changes_between_members_as_percent_of_their_mean_size": null}, "RPBE against r²SCAN+rVV10": {"on_each_member's_sign": {"agree": 2, "disagree": 0}, "on_each_pair's_order": {"agree": 0, "disagree": 0, "too_close_to_tell": 1}, "mean_difference": -0.205, "mean_absolute_difference_as_percent_of_the_mean_size": 8.7, "mean_absolute_difference_in_changes_between_members_as_percent_of_their_mean_size": null}}}, {"quantity": "the largest rise on the whole way from the reactants to the products, any desorption included, in eV", "methods_and_checks": ["Plane-wave PAW DFT on slabs in the DFT code, with no zero-point terms. A learned potential proposed the structures, r²SCAN+rVV10 converged them, and any other method is a single point on those. This sort of step missed our check against measurements. Against 6 measured barriers to the desorption of H₂ from Si, Ge and diamond, and of HCl and HBr from Ge, with zero-point terms added and the lowest of our mechanisms for each, r²SCAN+rVV10 was off by 0.33 eV on average (15% of their mean size), and too high in 4. On the same structures the error was 0.34 eV (15%) in HSE06-D3(BJ), 0.43 eV (19%) in rev-vdW-DF2, 0.49 eV (21%) in RPBE. Of 8 differences over 0.3 eV between those cases, r²SCAN+rVV10 had the right sign in 8, and was off by 0.63 eV (39%) on average. Most of the references rest on desorption peaks with an assumed prefactor, and are uncertain by about 15%. The largest misses, on diamond, are each for one mechanism. RPBE has no dispersion term, so can put a state that dispersion binds, as it does a large adsorbed molecule, far too high. The methods' agreement is therefore also counted without it."], "members": [{"member": "that of growth on Si", "r²SCAN+rVV10": 2.37, "HSE06-D3(BJ)": 2.39, "rev-vdW-DF2": 2.29, "RPBE": 2.17}, {"member": "none", "r²SCAN+rVV10": 2.36, "HSE06-D3(BJ)": 2.36, "rev-vdW-DF2": 2.26, "RPBE": 2.15, "ωB97M-V": 2.86}], "agreement": {"margin": 0.03, "all methods but RPBE": {"on_each_member's_sign": {"agree": 2, "disagree": 0}, "on_each_pair's_order": {"agree": 0, "disagree": 0, "too_close_to_tell": 1}}, "all methods": {"on_each_member's_sign": {"agree": 2, "disagree": 0}, "on_each_pair's_order": {"agree": 0, "disagree": 0, "too_close_to_tell": 1}}, "HSE06-D3(BJ) against r²SCAN+rVV10": {"on_each_member's_sign": {"agree": 2, "disagree": 0}, "on_each_pair's_order": {"agree": 0, "disagree": 0, "too_close_to_tell": 1}, "mean_difference": 0.01, "mean_absolute_difference_as_percent_of_the_mean_size": 0.4, "mean_absolute_difference_in_changes_between_members_as_percent_of_their_mean_size": null}, "rev-vdW-DF2 against r²SCAN+rVV10": {"on_each_member's_sign": {"agree": 2, "disagree": 0}, "on_each_pair's_order": {"agree": 0, "disagree": 0, "too_close_to_tell": 1}, "mean_difference": -0.09, "mean_absolute_difference_as_percent_of_the_mean_size": 3.8, "mean_absolute_difference_in_changes_between_members_as_percent_of_their_mean_size": null}, "RPBE against r²SCAN+rVV10": {"on_each_member's_sign": {"agree": 2, "disagree": 0}, "on_each_pair's_order": {"agree": 0, "disagree": 0, "too_close_to_tell": 1}, "mean_difference": -0.205, "mean_absolute_difference_as_percent_of_the_mean_size": 8.7, "mean_absolute_difference_in_changes_between_members_as_percent_of_their_mean_size": null}}}, {"quantity": "the reaction energy, in eV", "methods_and_checks": ["Plane-wave PAW DFT on slabs in the DFT code, with no zero-point terms. A learned potential proposed the structures, r²SCAN+rVV10 converged them, and any other method is a single point on those. This sort of step missed our check against measurements. Against 6 measured barriers to the desorption of H₂ from Si, Ge and diamond, and of HCl and HBr from Ge, with zero-point terms added and the lowest of our mechanisms for each, r²SCAN+rVV10 was off by 0.33 eV on average (15% of their mean size), and too high in 4. On the same structures the error was 0.34 eV (15%) in HSE06-D3(BJ), 0.43 eV (19%) in rev-vdW-DF2, 0.49 eV (21%) in RPBE. Of 8 differences over 0.3 eV between those cases, r²SCAN+rVV10 had the right sign in 8, and was off by 0.63 eV (39%) on average. Most of the references rest on desorption peaks with an assumed prefactor, and are uncertain by about 15%. The largest misses, on diamond, are each for one mechanism. RPBE has no dispersion term, so can put a state that dispersion binds, as it does a large adsorbed molecule, far too high. The methods' agreement is therefore also counted without it."], "members": [{"member": "that of growth on Si", "r²SCAN+rVV10": 2.37, "HSE06-D3(BJ)": 2.39, "rev-vdW-DF2": 2.29, "RPBE": 2.14}, {"member": "none", "r²SCAN+rVV10": 2.34, "HSE06-D3(BJ)": 2.36, "rev-vdW-DF2": 2.26, "RPBE": 2.11, "ωB97M-V": 2.75}], "agreement": {"margin": 0.03, "all methods but RPBE": {"on_each_member's_sign": {"agree": 2, "disagree": 0}, "on_each_pair's_order": {"agree": 0, "disagree": 0, "too_close_to_tell": 1}}, "all methods": {"on_each_member's_sign": {"agree": 2, "disagree": 0}, "on_each_pair's_order": {"agree": 0, "disagree": 0, "too_close_to_tell": 1}}, "HSE06-D3(BJ) against r²SCAN+rVV10": {"on_each_member's_sign": {"agree": 2, "disagree": 0}, "on_each_pair's_order": {"agree": 0, "disagree": 0, "too_close_to_tell": 1}, "mean_difference": 0.02, "mean_absolute_difference_as_percent_of_the_mean_size": 0.8, "mean_absolute_difference_in_changes_between_members_as_percent_of_their_mean_size": 0.0}, "rev-vdW-DF2 against r²SCAN+rVV10": {"on_each_member's_sign": {"agree": 2, "disagree": 0}, "on_each_pair's_order": {"agree": 0, "disagree": 0, "too_close_to_tell": 1}, "mean_difference": -0.08, "mean_absolute_difference_as_percent_of_the_mean_size": 3.4, "mean_absolute_difference_in_changes_between_members_as_percent_of_their_mean_size": 0.0}, "RPBE against r²SCAN+rVV10": {"on_each_member's_sign": {"agree": 2, "disagree": 0}, "on_each_pair's_order": {"agree": 0, "disagree": 0, "too_close_to_tell": 1}, "mean_difference": -0.23, "mean_absolute_difference_as_percent_of_the_mean_size": 9.8, "mean_absolute_difference_in_changes_between_members_as_percent_of_their_mean_size": 0.0}}}]}